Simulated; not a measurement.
{"series": "decomposition of an adsorbed fragment, as the top layers change (reaction: SiH₂* → SiH* + H*; crystal: Si; face: (001)-2×1; cover of the other sites: none; site: the two atoms of one dimer, bridged)", "what_changes": "the top layers", "about": "These values are gathered from the members' own records, and the series may have further members that aren't given here. A pair of members is compared in the methods that have both. The methods disagree on it if two put it in opposite orders, each by more than any stated margin, and it's otherwise too close to tell if one is within that margin. Signs are counted likewise. A percentage is null where the mean size is within the margin. Agreement between methods doesn't show that they're right.", "quantities": [{"quantity": "the barrier from the lowest earlier minimum on the surface to the saddle, in eV", "methods_and_checks": ["Plane-wave PAW DFT on slabs in the DFT code, with no zero-point terms. A learned potential proposed the structures, r²SCAN+rVV10 converged them, and any other method is a single point on those. This sort of step missed our check against measurements. Against a barrier that we estimated from the measured lifetime of SiH₃ on Si(001) and an assumed prefactor, with zero-point terms added and the lowest of our mechanisms, r²SCAN+rVV10 was 0.34 eV too low (36% of its size). On the same structures the error was 0.34 eV (37%) in HSE06-D3(BJ), 0.53 eV (56%) in rev-vdW-DF2, 0.40 eV (43%) in RPBE. RPBE has no dispersion term, so can put a state that dispersion binds, as it does a large adsorbed molecule, far too high. The methods' agreement is therefore also counted without it."], "members": [{"member": "the crystal's own, bridging the two atoms of one dimer (Si and Si)", "note": "Its own record lists a doubt.", "r²SCAN+rVV10": 1.1, "HSE06-D3(BJ)": 1.21, "rev-vdW-DF2": 1.02, "RPBE": 1.05}, {"member": "with its top layer of Ge, bridging the two atoms of one dimer (Ge and Ge)", "note": "Its own record lists a doubt.", "r²SCAN+rVV10": 1.31, "HSE06-D3(BJ)": 1.42, "rev-vdW-DF2": 1.27, "RPBE": 1.3}], "agreement": {"margin": 0.03, "all methods but RPBE": {"on_each_member's_sign": {"agree": 2, "disagree": 0}, "on_each_pair's_order": {"agree": 1, "disagree": 0}}, "all methods": {"on_each_member's_sign": {"agree": 2, "disagree": 0}, "on_each_pair's_order": {"agree": 1, "disagree": 0}}, "HSE06-D3(BJ) against r²SCAN+rVV10": {"on_each_member's_sign": {"agree": 2, "disagree": 0}, "on_each_pair's_order": {"agree": 1, "disagree": 0}, "mean_difference": 0.11, "mean_absolute_difference_as_percent_of_the_mean_size": 9.1, "mean_absolute_difference_in_changes_between_members_as_percent_of_their_mean_size": 0.0}, "rev-vdW-DF2 against r²SCAN+rVV10": {"on_each_member's_sign": {"agree": 2, "disagree": 0}, "on_each_pair's_order": {"agree": 1, "disagree": 0}, "mean_difference": -0.06, "mean_absolute_difference_as_percent_of_the_mean_size": 5.0, "mean_absolute_difference_in_changes_between_members_as_percent_of_their_mean_size": 19.0}, "RPBE against r²SCAN+rVV10": {"on_each_member's_sign": {"agree": 2, "disagree": 0}, "on_each_pair's_order": {"agree": 1, "disagree": 0}, "mean_difference": -0.03, "mean_absolute_difference_as_percent_of_the_mean_size": 2.5, "mean_absolute_difference_in_changes_between_members_as_percent_of_their_mean_size": 19.0}}}, {"quantity": "the largest rise on the whole way from the reactants to the products, any desorption included, in eV", "methods_and_checks": ["Plane-wave PAW DFT on slabs in the DFT code, with no zero-point terms. A learned potential proposed the structures, r²SCAN+rVV10 converged them, and any other method is a single point on those. This sort of step missed our check against measurements. Against a barrier that we estimated from the measured lifetime of SiH₃ on Si(001) and an assumed prefactor, with zero-point terms added and the lowest of our mechanisms, r²SCAN+rVV10 was 0.34 eV too low (36% of its size). On the same structures the error was 0.34 eV (37%) in HSE06-D3(BJ), 0.53 eV (56%) in rev-vdW-DF2, 0.40 eV (43%) in RPBE. RPBE has no dispersion term, so can put a state that dispersion binds, as it does a large adsorbed molecule, far too high. The methods' agreement is therefore also counted without it."], "members": [{"member": "the crystal's own, bridging the two atoms of one dimer (Si and Si)", "note": "Its own record lists a doubt.", "r²SCAN+rVV10": 1.1, "HSE06-D3(BJ)": 1.21, "rev-vdW-DF2": 1.02, "RPBE": 1.05}, {"member": "with its top layer of Ge, bridging the two atoms of one dimer (Ge and Ge)", "note": "Its own record lists a doubt.", "r²SCAN+rVV10": 1.31, "HSE06-D3(BJ)": 1.42, "rev-vdW-DF2": 1.27, "RPBE": 1.3}], "agreement": {"margin": 0.03, "all methods but RPBE": {"on_each_member's_sign": {"agree": 2, "disagree": 0}, "on_each_pair's_order": {"agree": 1, "disagree": 0}}, "all methods": {"on_each_member's_sign": {"agree": 2, "disagree": 0}, "on_each_pair's_order": {"agree": 1, "disagree": 0}}, "HSE06-D3(BJ) against r²SCAN+rVV10": {"on_each_member's_sign": {"agree": 2, "disagree": 0}, "on_each_pair's_order": {"agree": 1, "disagree": 0}, "mean_difference": 0.11, "mean_absolute_difference_as_percent_of_the_mean_size": 9.1, "mean_absolute_difference_in_changes_between_members_as_percent_of_their_mean_size": 0.0}, "rev-vdW-DF2 against r²SCAN+rVV10": {"on_each_member's_sign": {"agree": 2, "disagree": 0}, "on_each_pair's_order": {"agree": 1, "disagree": 0}, "mean_difference": -0.06, "mean_absolute_difference_as_percent_of_the_mean_size": 5.0, "mean_absolute_difference_in_changes_between_members_as_percent_of_their_mean_size": 19.0}, "RPBE against r²SCAN+rVV10": {"on_each_member's_sign": {"agree": 2, "disagree": 0}, "on_each_pair's_order": {"agree": 1, "disagree": 0}, "mean_difference": -0.03, "mean_absolute_difference_as_percent_of_the_mean_size": 2.5, "mean_absolute_difference_in_changes_between_members_as_percent_of_their_mean_size": 19.0}}}, {"quantity": "the reaction energy, in eV", "methods_and_checks": ["Plane-wave PAW DFT on slabs in the DFT code, with no zero-point terms. A learned potential proposed the structures, r²SCAN+rVV10 converged them, and any other method is a single point on those. This sort of step missed our check against measurements. Against a barrier that we estimated from the measured lifetime of SiH₃ on Si(001) and an assumed prefactor, with zero-point terms added and the lowest of our mechanisms, r²SCAN+rVV10 was 0.34 eV too low (36% of its size). On the same structures the error was 0.34 eV (37%) in HSE06-D3(BJ), 0.53 eV (56%) in rev-vdW-DF2, 0.40 eV (43%) in RPBE. RPBE has no dispersion term, so can put a state that dispersion binds, as it does a large adsorbed molecule, far too high. The methods' agreement is therefore also counted without it."], "members": [{"member": "the crystal's own, bridging the two atoms of one dimer (Si and Si)", "note": "Its own record lists a doubt.", "r²SCAN+rVV10": 0.07, "HSE06-D3(BJ)": 0.14, "rev-vdW-DF2": 0.17, "RPBE": 0.2}, {"member": "with its top layer of Ge, bridging the two atoms of one dimer (Ge and Ge)", "note": "Its own record lists a doubt.", "r²SCAN+rVV10": 0.49, "HSE06-D3(BJ)": 0.58, "rev-vdW-DF2": 0.65, "RPBE": 0.67}], "agreement": {"margin": 0.03, "all methods but RPBE": {"on_each_member's_sign": {"agree": 2, "disagree": 0}, "on_each_pair's_order": {"agree": 1, "disagree": 0}}, "all methods": {"on_each_member's_sign": {"agree": 2, "disagree": 0}, "on_each_pair's_order": {"agree": 1, "disagree": 0}}, "HSE06-D3(BJ) against r²SCAN+rVV10": {"on_each_member's_sign": {"agree": 2, "disagree": 0}, "on_each_pair's_order": {"agree": 1, "disagree": 0}, "mean_difference": 0.08, "mean_absolute_difference_as_percent_of_the_mean_size": 28.6, "mean_absolute_difference_in_changes_between_members_as_percent_of_their_mean_size": 4.8}, "rev-vdW-DF2 against r²SCAN+rVV10": {"on_each_member's_sign": {"agree": 2, "disagree": 0}, "on_each_pair's_order": {"agree": 1, "disagree": 0}, "mean_difference": 0.13, "mean_absolute_difference_as_percent_of_the_mean_size": 46.4, "mean_absolute_difference_in_changes_between_members_as_percent_of_their_mean_size": 14.3}, "RPBE against r²SCAN+rVV10": {"on_each_member's_sign": {"agree": 2, "disagree": 0}, "on_each_pair's_order": {"agree": 1, "disagree": 0}, "mean_difference": 0.155, "mean_absolute_difference_as_percent_of_the_mean_size": 55.4, "mean_absolute_difference_in_changes_between_members_as_percent_of_their_mean_size": 11.9}}}]}